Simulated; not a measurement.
{"subject": "A step of wet etching: the Si–Si bond of Si(OH)–Si at a corner of a ten-atom cage cut from silicon and capped with H, as on a (111) face, attacked in water by H₂O₂ with NH₃, as an oxidant, with 3 further water molecules", "context": "The cluster is a free molecule that stands for one site of silicon, with no lattice to hold it. The etchant is met in the SC-1 clean. Clusters and etchants are crossed systematically, so this needn't be a workable etch, and one step's rate isn't a film's etch rate.", "cluster_smiles": "O[Si:1]12[SiH2][SiH]3[SiH2][SiH]([SiH2][SiH]([SiH2]3)[SiH2:2]1)[SiH2]2", "etchant_smiles": "[OH:3][OH:4].N", "numbered_atoms": "1 is the centre, 2 leaves it, and 3 or an atom like it attacks, and parts from 4. Protons on N, O, S and halogens are free to move, so the names are of the starting forms.", "total_charge": 0, "method": {"search": "A learned potential (OrbMol-v2), with a correction for the solvent that we fitted to DFT, searched at random for the complexes, intermediates and saddles, with protons passing directly or by way of the other molecules. It kept only paths on which the named etchant breaks the named bond, though a water may bind the centre too, and which leave the cluster's other bonds whole. So an attack by another of the molecules, on another bond or on a capping group may be faster. Most of that search ran on a quicker network that we taught to copy the potential, which then refined the lowest. All structures are closed shells, so no path by way of radicals, or of the solid's own electrons and holes, was searched.", "structures_and_vibrations": "B3LYP-D4 in PySCF, in a C-PCM continuum of water with SMD's radii (but at least 2 Å for metals), then converged the lowest candidates, followed each saddle downhill to both its ends by relaxations in short steps, and gave the vibrations, by differences of its forces. Its basis is def2-SVP on H to F, and def2-TZVP on heavier atoms without the main groups' f functions, with diffuse functions on N, chalcogens and halogens. Every structure, vibration and energy here is from DFT or beyond. ", "energies": "Final energies are single points by PySCF, in the def2-TZVPD basis with density fitting, in SMD's continuum of water at 25 °C, with SMD18's radii for Br and I and at least 2 Å for each metal. Elements past Kr have def2's scalar-relativistic core potentials, and there is no other relativity, no spin–orbit coupling and no counterpoise correction. The second continuum is C-PCM, with 1.2 times the van der Waals radii (1.32 Å for H, and at least 2.4 Å for metals) and no surface tensions. The values in a vacuum are on the same structures. There most ions with two or more negative charges don't bind their last electrons, which only the basis holds in. CCSD(T) is a composite estimate of its basis limit in a vacuum, with ωB97M-V's solvation energy added: Hartree–Fock in quadruple zeta, MP2's correlation extrapolated from triple and quadruple zeta (both by PySCF), and Psi4's DLPNO-CCSD(T) less its local MP2 in triple zeta, with its normal cut-offs, but for a tight one on pairs and looser ones on triples. The bases are jun-cc-pV(n+d)Z for H, B to F and Al to Cl, cc-pwCVnZ for the d block, and aug-cc-pwCVnZ less its highest diffuse shell for the heavier p block, with core potentials from Cu on. The d block's outer cores and the heavier p block's d shells are correlated, and other cores are frozen. On 14 small reactions of ours, the local approximation was 0.014 eV (0.6% of their mean size) from canonical CCSD(T) on average, and at most 0.04 eV (3%), and bound every complex a little too weakly.", "charges_and_bond_orders": "Charges, Wiberg's bond orders (both in intrinsic atomic orbitals) and frontier levels are ωB97M-V's in SMD. Atoms are numbered by their lines in that point's own structure, and angles are in degrees.", "free_energies": "A free energy adds to each method's energy the zero-point and thermal terms of a rigid rotor and harmonic oscillator, with Grimme's free-rotor entropy for soft modes, at 1 mol/L. Each state is the lowest arrangement that was found for it, with no symmetry number or entropy of conformers, so values are for one bond. Changes of conformer and of hydrogen bonds, the moves of protons away from an intermediate's centre or within the reactants' and products' complexes, and a metal's uptake of water are all taken to be fast.", "barriers_and_rates": "The barrier is the largest rise in free energy along the path, from the separate reactants, their complex, or any intermediate that is reached before that rise's top. B3LYP-D4, with estimated thermal terms, judges which minima off the path are so reached. But where such a minimum seemed deep enough to raise the barrier, and its way in lay within about 30 kJ/mol of that top, ωB97M-V at 25 °C settles it for all methods. Every method's barrier is along the path that is lowest by ωB97M-V, which needn't be its own lowest. Rates are Eyring's, with no tunnelling or recrossing. The continuum is that of pure water at 25 °C at every temperature, which is a rough stand-in for a hot or concentrated bath, and its own entropy is counted in the energy. Bringing molecules together costs a gas's entropy here, so a barrier from the separate reactants probably grows too fast with temperature, by roughly 15 kJ/mol in 100 K, and these rates give no reliable activation energy."}, "known_errors": "These calculations missed their check against measurements, in every method. On 31 measured rates of molecules in water, ωB97M-V's barriers are 13 kJ/mol (17%) off on average, which is over a hundredfold in rate. It orders 49 of 53 clearly different pairs of molecules' rates rightly, but its differences are about as far off as the measured ones are large. Against 19 etch rates of Si, Ge and their compounds, each taken as one site's barrier, it's 27 kJ/mol (30%) off, and orders only 16 of 21 clear pairs rightly, so it doesn't predict selectivities. Its 22 activation energies are 30 kJ/mol (51%) too low on average. No molecule tested an oxidation, fluoride's attack on Si, or any bond of Si or Ge but Si–O, and nothing tested HfO₂, ZrO₂, a low-k film or any III–V compound but AlN. For Si–Si and Si–H bonds, ωB97M-V's barriers are 4 kJ/mol (5%) off on average against five etch rates of silicon, in baths with no oxidant. In our oxidations by peroxides, ωB97M-V is on average 14 kJ/mol (about 12% of the barrier) above CCSD(T) at 100 highest saddles whose O–O is over 1.7 Å, by up to 49, but on average level with it at 292 shorter ones. So a barrier with a long O–O is probably too high, and its choice between two mechanisms with unlike O–O lengths is unreliable. The products' complex is the lowest oxidised form that was found, which may lie further steps beyond the last saddle. In our own tests, three new searches in place of the one, with an earlier and less thorough way of following them up, moved 102 barriers by 4 kJ/mol (6%) on average, 13 of them by over 10, and by at most 26. Converging and vibrating the structures again in a triple-zeta basis on every atom moved 21 smaller cases' barriers by 1.2 kJ/mol (1.4%) on average, and by at most 4. The forces leave out the grid's response. Adding it, on a finer grid, moved 34 structures' free energies by 0.3 kJ/mol on average (0.4% of a typical barrier), and by at most 3.", "separate_reactants": {"about": "The zero of every level is the cluster alone at 1 mol/L, and the etchant together with its waters at 1 mol/L, each in the continuum. That leaves out the coming together of NH₃ and H₂O₂ from a dilute bath, whose free energy is +3 kJ/mol by ωB97M-V at 1 mol/L, from three waters round each.", "cluster": {"centre": "Si2", "centre's_charge": 0.55, "centre's_neighbours": [{"atoms": "Si2–Si10", "group": "SiH₂(Si), which leaves", "length_ang": 2.346, "bond_order": 0.97, "charge": 0.21}, {"atoms": "Si2–O1", "group": "OH", "length_ang": 1.681, "bond_order": 0.74, "charge": -0.9, "hydrogen_bonds_accepted": 0, "angle_from_the_leaving_atom": 106}, {"atoms": "Si2–Si3", "group": "SiH₂(Si)", "length_ang": 2.354, "bond_order": 0.95, "charge": 0.19, "angle_from_the_leaving_atom": 109}, {"atoms": "Si2–Si11", "group": "SiH₂(Si)", "length_ang": 2.354, "bond_order": 0.95, "charge": 0.19, "angle_from_the_leaving_atom": 109}], "highest_filled_eV": -9.051, "lowest_empty_eV": 0.163}, "etchant_with_its_waters": {"molecules": "H₂O₂ + NH₃ + 3 H₂O", "highest_filled_eV": -10.094}}, "mechanism": "oxidation in several steps", "lowest_path_found": [{"point": "the reactants' complex", "molecules": "Si₁₀H₁₅O⁻ + H₂O₂ + NH₄⁺ + 3 H₂O", "free_energy_at_25_C_kJ_per_mol": {"ωB97M-V": 16.2, "PBE0-D3(BJ)": 6.8, "r²SCAN-D4": 4.5, "LC-ωPBE-D3(BJ)": 14.1, "ωB97M-V in C-PCM": 18.9}, "energy_without_thermal_terms_by_ωB97M-V_kJ_per_mol": -47.4, "centre": "Si2", "centre's_charge": 0.59, "centre's_neighbours": [{"atoms": "Si2–Si10", "group": "SiH₂(Si), which leaves", "length_ang": 2.36, "bond_order": 0.93, "charge": 0.16}, {"atoms": "Si2–O1", "group": "O", "length_ang": 1.627, "bond_order": 0.87, "charge": -0.99, "hydrogen_bonds_accepted": 3, "angle_from_the_leaving_atom": 111}, {"atoms": "Si2–Si3", "group": "SiH₂(Si)", "length_ang": 2.359, "bond_order": 0.93, "charge": 0.17, "angle_from_the_leaving_atom": 107}, {"atoms": "Si2–Si11", "group": "SiH₂(Si)", "length_ang": 2.359, "bond_order": 0.93, "charge": 0.17, "angle_from_the_leaving_atom": 107}]}, {"point": "saddle 1", "what": "Between the two ends of its descents, Si2–O13 forms.", "unstable_mode_per_cm": "95i", "that_mode_mostly_changes": ["Si2–O13"], "free_energy_at_25_C_kJ_per_mol": {"ωB97M-V": 44.6, "PBE0-D3(BJ)": 46.0, "r²SCAN-D4": 39.9, "LC-ωPBE-D3(BJ)": 47.9, "ωB97M-V in C-PCM": 51.2}, "energy_without_thermal_terms_by_ωB97M-V_kJ_per_mol": -22.5, "centre": "Si2", "centre's_charge": 0.63, "centre's_neighbours": [{"atoms": "Si2–Si10", "group": "SiH₂(Si), which leaves", "length_ang": 2.395, "bond_order": 0.88, "charge": 0.14}, {"atoms": "Si2–O1", "group": "OH", "length_ang": 1.683, "bond_order": 0.73, "charge": -0.9, "hydrogen_bonds_accepted": 0, "angle_from_the_leaving_atom": 97}, {"atoms": "Si2–Si3", "group": "SiH₂(Si)", "length_ang": 2.348, "bond_order": 0.94, "charge": 0.18, "angle_from_the_leaving_atom": 100}, {"atoms": "Si2–Si11", "group": "SiH₂(Si)", "length_ang": 2.354, "bond_order": 0.93, "charge": 0.18, "angle_from_the_leaving_atom": 100}, {"atoms": "Si2–O13", "group": "O(O)", "length_ang": 2.429, "bond_order": 0.14, "charge": -0.54, "hydrogen_bonds_accepted": 2, "angle_from_the_leaving_atom": 175}]}, {"point": "intermediate 1", "what": "an adduct", "molecules": "Si₁₀H₁₇O₃⁻ + NH₄⁺ + 3 H₂O", "free_energy_at_25_C_kJ_per_mol": {"ωB97M-V": 31.7, "PBE0-D3(BJ)": 37.2, "r²SCAN-D4": 26.5, "LC-ωPBE-D3(BJ)": 47.3, "ωB97M-V in C-PCM": 36.6}, "energy_without_thermal_terms_by_ωB97M-V_kJ_per_mol": -43.7, "centre": "Si2", "centre's_charge": 0.8, "centre's_neighbours": [{"atoms": "Si2–Si10", "group": "SiH₂(Si), which leaves", "length_ang": 2.374, "bond_order": 0.88, "charge": 0.14}, {"atoms": "Si2–O1", "group": "OH", "length_ang": 1.708, "bond_order": 0.67, "charge": -0.88, "hydrogen_bonds_accepted": 1, "angle_from_the_leaving_atom": 120}, {"atoms": "Si2–Si3", "group": "SiH₂(Si)", "length_ang": 2.524, "bond_order": 0.7, "charge": 0.01, "angle_from_the_leaving_atom": 91}, {"atoms": "Si2–Si11", "group": "SiH₂(Si)", "length_ang": 2.361, "bond_order": 0.91, "charge": 0.17, "angle_from_the_leaving_atom": 121}, {"atoms": "Si2–O12", "group": "O(O)", "length_ang": 1.857, "bond_order": 0.45, "charge": -0.55, "hydrogen_bonds_accepted": 1, "angle_from_the_leaving_atom": 85}]}, {"point": "held point 1", "what": "No lower saddle was found for this part, in which Si2–Si10 breaks. In its place this is the structure relaxed with Si10–O12 held apart, from which DFT falls to this part's other end when it's let go. But that descent doesn't close the held bond, and stops with those atoms still 2.62 Å apart.", "force_left_on_that_bond_eV_per_ang": 0.06, "free_energy_at_25_C_kJ_per_mol": {"ωB97M-V": 51.7, "PBE0-D3(BJ)": 61.1, "r²SCAN-D4": 59.8, "LC-ωPBE-D3(BJ)": 71.3, "ωB97M-V in C-PCM": 56.6}, "energy_without_thermal_terms_by_ωB97M-V_kJ_per_mol": -12.9, "note": "By ωB97M-V, with the thermal terms, it lies under a neighbouring minimum, and so is no barrier from that side.", "centre": "Si2", "centre's_charge": 0.95, "centre's_neighbours": [{"atoms": "Si2–Si10", "group": "SiH₂(Si), which leaves", "length_ang": 3.198, "bond_order": 0.2, "charge": -0.24}, {"atoms": "Si2–O1", "group": "OH", "length_ang": 1.706, "bond_order": 0.66, "charge": -0.88, "hydrogen_bonds_accepted": 1, "angle_from_the_leaving_atom": 176}, {"atoms": "Si2–Si3", "group": "SiH₂(Si)", "length_ang": 2.336, "bond_order": 0.94, "charge": 0.18, "angle_from_the_leaving_atom": 75}, {"atoms": "Si2–Si11", "group": "SiH₂(Si)", "length_ang": 2.334, "bond_order": 0.95, "charge": 0.19, "angle_from_the_leaving_atom": 75}, {"atoms": "Si2–O12", "group": "O(O)", "length_ang": 1.718, "bond_order": 0.65, "charge": -0.52, "hydrogen_bonds_accepted": 1, "angle_from_the_leaving_atom": 80}], "other_changing_bonds": [{"atoms": "Si10–O12", "length_ang": 3.368, "bond_order": 0}]}, {"point": "intermediate 2", "what": "an intermediate with the bond broken and a new group on the centre", "molecules": "Si₁₀H₁₇O₃⁻ + NH₄⁺ + 3 H₂O", "free_energy_at_25_C_kJ_per_mol": {"ωB97M-V": 55.0, "PBE0-D3(BJ)": 66.4, "r²SCAN-D4": 65.2, "LC-ωPBE-D3(BJ)": 76.9, "ωB97M-V in C-PCM": 62.4}, "energy_without_thermal_terms_by_ωB97M-V_kJ_per_mol": -8.0, "centre": "Si2", "centre's_charge": 1.01, "centre's_neighbours": [{"atoms": "Si2–Si10", "group": "SiH₂(Si), which leaves", "length_ang": 3.415, "bond_order": 0.11, "charge": -0.28}, {"atoms": "Si2–O1", "group": "OH", "length_ang": 1.662, "bond_order": 0.76, "charge": -0.93, "hydrogen_bonds_accepted": 0, "angle_from_the_leaving_atom": 172}, {"atoms": "Si2–Si3", "group": "SiH₂(Si)", "length_ang": 2.343, "bond_order": 0.94, "charge": 0.19, "angle_from_the_leaving_atom": 71}, {"atoms": "Si2–Si11", "group": "SiH₂(Si)", "length_ang": 2.343, "bond_order": 0.93, "charge": 0.16, "angle_from_the_leaving_atom": 70}, {"atoms": "Si2–O12", "group": "O(O)", "length_ang": 1.725, "bond_order": 0.64, "charge": -0.52, "hydrogen_bonds_accepted": 1, "angle_from_the_leaving_atom": 81}]}, {"point": "held point 2", "what": "No lower saddle was found for this part, in which Si10–O12 forms, O12–O13 breaks and H18 moves from O1 to O13. In its place this is the structure relaxed with Si10–O12 held apart, from which DFT falls to the bonded side when it's let go.", "force_left_on_that_bond_eV_per_ang": 0.13, "free_energy_at_25_C_kJ_per_mol": {"ωB97M-V": 59.3, "PBE0-D3(BJ)": 68.1, "r²SCAN-D4": 67.8, "LC-ωPBE-D3(BJ)": 80.9, "ωB97M-V in C-PCM": 62.9}, "energy_without_thermal_terms_by_ωB97M-V_kJ_per_mol": -3.5, "centre": "Si2", "centre's_charge": 0.94, "centre's_neighbours": [{"atoms": "Si2–Si10", "group": "SiH₂(Si), which leaves", "length_ang": 3.184, "bond_order": 0.23, "charge": -0.24}, {"atoms": "Si2–O1", "group": "OH", "length_ang": 1.706, "bond_order": 0.66, "charge": -0.88, "hydrogen_bonds_accepted": 1, "angle_from_the_leaving_atom": 176}, {"atoms": "Si2–Si3", "group": "SiH₂(Si)", "length_ang": 2.335, "bond_order": 0.94, "charge": 0.18, "angle_from_the_leaving_atom": 76}, {"atoms": "Si2–Si11", "group": "SiH₂(Si)", "length_ang": 2.333, "bond_order": 0.95, "charge": 0.2, "angle_from_the_leaving_atom": 75}, {"atoms": "Si2–O12", "group": "O(O)", "length_ang": 1.733, "bond_order": 0.63, "charge": -0.51, "hydrogen_bonds_accepted": 1, "angle_from_the_leaving_atom": 81}], "other_changing_bonds": [{"atoms": "Si10–O12", "length_ang": 3.366, "bond_order": 0}]}, {"point": "the products' complex", "molecules": "Si₁₀H₁₅O₂⁻ + NH₄⁺ + 4 H₂O", "free_energy_at_25_C_kJ_per_mol": {"ωB97M-V": -485.0, "PBE0-D3(BJ)": -466.7, "r²SCAN-D4": -481.5, "LC-ωPBE-D3(BJ)": -478.3, "ωB97M-V in C-PCM": -479.5}, "energy_without_thermal_terms_by_ωB97M-V_kJ_per_mol": -550.6, "centre": "Si2", "centre's_charge": 1.11, "centre's_neighbours": [{"atoms": "Si2–Si10", "group": "SiH₂(O)(Si), which leaves", "length_ang": 3.219, "bond_order": 0, "charge": 0.88}, {"atoms": "Si2–O1", "group": "O", "length_ang": 1.606, "bond_order": 0.93, "charge": -1.02, "hydrogen_bonds_accepted": 3}, {"atoms": "Si2–Si3", "group": "SiH₂(Si)", "length_ang": 2.371, "bond_order": 0.88, "charge": 0.11}, {"atoms": "Si2–Si11", "group": "SiH₂(Si)", "length_ang": 2.362, "bond_order": 0.89, "charge": 0.14}, {"atoms": "Si2–O12", "group": "O(Si)", "length_ang": 1.663, "bond_order": 0.67, "charge": -1.01, "hydrogen_bonds_accepted": 0}]}], "barrier": {"at_25_C_kJ_per_mol": {"ωB97M-V": 59.3, "PBE0-D3(BJ)": 68.1, "r²SCAN-D4": 67.8, "LC-ωPBE-D3(BJ)": 80.9, "ωB97M-V in C-PCM": 62.9}, "range_over_the_methods_kJ_per_mol": 21.6, "that_range_as_percent_of_ωB97M-V's_barrier": 36, "by_ωB97M-V_it_runs": "from the separate reactants to held point 2", "its_parts_by_ωB97M-V_kJ_per_mol": {"energy_in_a_vacuum": 28.0, "the_continuum": -31.5, "zero_point_energy": 5.8, "thermal_enthalpy": 1.4, "minus_T_times_entropy": 55.6}, "the_same_rise_by_the_structures'_B3LYP-D4_kJ_per_mol": 80.6}, "rates": [{"celsius": 25, "barrier_by_ωB97M-V_kJ_per_mol": 59.3, "log10_of_the_rate_per_second_with_1_mol_per_L_of_etchant_with_its_parts_together": {"ωB97M-V": 2.4, "PBE0-D3(BJ)": 0.9, "r²SCAN-D4": 0.9, "LC-ωPBE-D3(BJ)": -1.4, "ωB97M-V in C-PCM": 1.8}}, {"celsius": 80, "barrier_by_ωB97M-V_kJ_per_mol": 70.0, "log10_of_the_rate_per_second_with_1_mol_per_L_of_etchant_with_its_parts_together": {"ωB97M-V": 2.5, "PBE0-D3(BJ)": 1.2, "r²SCAN-D4": 1.3, "LC-ωPBE-D3(BJ)": -0.7, "ωB97M-V in C-PCM": 2.0}}], "another_path": {"mechanism": "oxidation in several steps", "points": ["the reactants' complex", "saddle 1", "intermediate 1", {"point": "saddle 2", "what": "Between the two ends of its descents, Si10–O13 forms, Si2–Si10 breaks, O12–O13 breaks, H18 moves from O1 to O15 and H39 moves from O15 to O12.", "unstable_mode_per_cm": "458i", "that_mode_mostly_changes": ["O12–O13", "Si10–O13"], "free_energy_at_25_C_kJ_per_mol": {"ωB97M-V": 66.4, "PBE0-D3(BJ)": 58.1, "r²SCAN-D4": 26.6, "LC-ωPBE-D3(BJ)": 93.3, "ωB97M-V in C-PCM": 68.3}, "energy_without_thermal_terms_by_ωB97M-V_kJ_per_mol": -3.8, "centre": "Si2", "centre's_charge": 0.83, "centre's_neighbours": [{"atoms": "Si2–Si10", "group": "SiH₂(Si), which leaves", "length_ang": 2.445, "bond_order": 0.72, "charge": 0.18}, {"atoms": "Si2–O1", "group": "OH", "length_ang": 1.695, "bond_order": 0.69, "charge": -0.88, "hydrogen_bonds_accepted": 1, "angle_from_the_leaving_atom": 123}, {"atoms": "Si2–Si3", "group": "SiH₂(Si)", "length_ang": 2.466, "bond_order": 0.76, "charge": 0.07, "angle_from_the_leaving_atom": 91}, {"atoms": "Si2–Si11", "group": "SiH₂(Si)", "length_ang": 2.363, "bond_order": 0.9, "charge": 0.14, "angle_from_the_leaving_atom": 122}, {"atoms": "Si2–O13", "group": "O(O)", "length_ang": 1.798, "bond_order": 0.51, "charge": -0.57, "hydrogen_bonds_accepted": 1, "angle_from_the_leaving_atom": 72}], "other_changing_bonds": [{"atoms": "Si10–O13", "length_ang": 2.538, "bond_order": 0.15}, {"atoms": "O12–O13", "length_ang": 1.638, "bond_order": 0.79}]}, "the products' complex"], "barrier_at_25_C_kJ_per_mol": {"ωB97M-V": 66.4, "PBE0-D3(BJ)": 58.1, "r²SCAN-D4": 39.9, "LC-ωPBE-D3(BJ)": 93.3, "ωB97M-V in C-PCM": 68.3}}, "net_reaction": {"about": "That bond's reaction with the neutral reagent, between separate molecules in the continuum with no explicit water, each at 1 mol/L but for water, which is pure. The path's own products may differ from these, as by taking up water. Against eight measured equilibria, ωB97M-V's net reactions are 28 kJ/mol (109%) too favourable for the four in which HF replaces a borate's OH, and 6 (47%) off on average for the rest.", "smiles": "OO + O[Si]12[SiH2][SiH]3[SiH2][SiH]([SiH2][SiH]([SiH2]3)[SiH2]1)[SiH2]2 >> O + O[Si]12O[SiH2][SiH]3[SiH2][SiH]([SiH2][SiH]([SiH2]3)[SiH2]1)[SiH2]2", "free_energy_at_25_C_kJ_per_mol": {"ωB97M-V": -499.2, "PBE0-D3(BJ)": -472.6, "r²SCAN-D4": -487.7, "LC-ωPBE-D3(BJ)": -488.0, "CCSD(T)": -504.8, "ωB97M-V in C-PCM": -501.5}, "energy_without_thermal_terms_by_ωB97M-V_kJ_per_mol": -513.9}, "other_saddles_or_held_points": {"about": "These are the structures' own B3LYP-D4 energies, with no thermal terms, above the reactants' complex. None is on the paths above.", "list": [{"between": ["the reactants' complex", "an intermediate with the bond whole"], "is_a_saddle": true, "energy_kJ_per_mol": 48.1, "changing_bonds_ang": ["Si–O 2.35"]}, {"between": ["the products' complex", "an intermediate with the bond whole"], "is_a_saddle": true, "energy_kJ_per_mol": 66.6, "changing_bonds_ang": ["Si–Si 2.47", "Si–O 2.51", "O–O 1.64"]}]}, "starts_in_the_search": 9414, "doubts": ["Some of these results are doubtful; see the notes after them."], "series": ["A bond at a corner of a ten-atom cage cut from silicon and capped with H, as on a (111) face, in which what changes is the centre's groups", "Si–Si bonds of a centre with OH in cages cut from silicon, in which what changes is the site", "M(OH)–M′ in a ten-atom cage, as on a (111) face, in which what changes is the elements", "Si(OH)–Si at a corner of a ten-atom cage cut from silicon and capped with H, as on a (111) face with each etchant"], "structures_ang": {"the separate cluster": ["O -0.204 -1.137 -3.693", "Si -0.153 -0.662 -2.081", "Si -1.852 0.890 -1.586", "Si -1.662 1.619 0.638", "Si -1.861 -0.221 2.080", "Si -0.174 -1.782 1.607", "Si 1.921 -0.771 1.915", "Si 2.133 1.068 0.473", "Si 0.438 2.621 0.945", "Si 1.940 0.347 -1.755", "Si -0.368 -2.497 -0.622", "H -1.012 -1.572 -4.009", "H -1.753 2.056 -2.509", "H -3.186 0.258 -1.796", "H -2.740 2.609 0.932", "H -3.199 -0.854 1.909", "H -1.745 0.231 3.494", "H -0.305 -2.957 2.518", "H 2.060 -0.318 3.327", "H 3.004 -1.756 1.640", "H 3.468 1.706 0.664", "H 0.571 3.803 0.047", "H 0.571 3.095 2.350", "H 3.023 -0.627 -2.067", "H 2.088 1.509 -2.676", "H 0.688 -3.506 -0.920", "H -1.691 -3.151 -0.827"], "the reactants' complex": ["O 0.114 0.576 1.358", "Si -0.183 -0.126 -0.079", "Si -2.239 0.583 -0.994", "Si -2.670 -0.424 -3.072", "Si -2.731 -2.756 -2.815", "Si -0.679 -3.513 -1.964", "Si 1.025 -2.947 -3.475", "Si 1.105 -0.617 -3.737", "Si -0.956 0.125 -4.578", "Si 1.499 0.391 -1.652", "Si -0.265 -2.477 0.104", "O -1.219 0.005 3.506", "O -0.204 0.212 4.514", "N 2.535 0.427 2.488", "O 0.035 2.917 4.385", "O -0.290 3.147 1.734", "O 2.748 2.537 4.387", "H -0.715 0.186 2.641", "H -2.241 2.066 -1.167", "H -3.357 0.258 -0.060", "H -3.978 0.050 -3.614", "H -3.834 -3.134 -1.887", "H -3.006 -3.403 -4.129", "H -0.726 -4.996 -1.800", "H 0.774 -3.598 -4.791", "H 2.335 -3.444 -2.968", "H 2.192 -0.261 -4.697", "H -1.222 -0.508 -5.901", "H -0.916 1.600 -4.784", "H 2.829 -0.057 -1.141", "H 1.589 1.869 -1.841", "H -1.332 -2.884 1.066", "H 1.026 -2.991 0.650", "H 2.624 -0.464 2.985", "H -0.154 1.202 4.570", "H 3.269 0.477 1.774", "H 2.657 1.212 3.167", "H 1.570 0.483 2.022", "H -0.173 3.100 3.427", "H -0.491 3.539 4.910", "H -1.185 3.348 1.422", "H -0.154 2.170 1.533", "H 3.198 3.326 4.049", "H 1.797 2.791 4.453"], "saddle 1": ["O -2.601 1.597 -1.278", "Si -1.488 0.373 -0.968", "Si 0.141 0.081 -2.634", "Si 1.389 -1.881 -2.303", "Si 2.172 -2.042 -0.098", "Si 0.363 -2.106 1.394", "Si -1.038 -3.909 0.862", "Si -1.882 -3.577 -1.300", "Si -0.045 -3.682 -2.756", "Si -2.933 -1.477 -1.443", "Si -0.887 -0.123 1.253", "O -0.420 3.393 -1.367", "O -0.174 2.332 -0.393", "N -0.863 3.716 1.785", "O 2.407 2.114 -0.006", "O 1.010 3.092 3.816", "O 2.788 1.426 2.580", "H -2.164 2.468 -1.343", "H -0.553 -0.071 -3.949", "H 1.057 1.249 -2.778", "H 2.547 -1.907 -3.246", "H 3.058 -0.886 0.217", "H 2.987 -3.282 0.048", "H 0.881 -2.258 2.787", "H -0.290 -5.196 0.934", "H -2.149 -3.976 1.854", "H -2.838 -4.675 -1.635", "H 0.671 -4.978 -2.583", "H -0.496 -3.603 -4.174", "H -4.103 -1.516 -0.511", "H -3.513 -1.374 -2.818", "H -0.125 0.946 1.946", "H -2.144 -0.327 2.033", "H 0.156 3.146 -2.113", "H -0.175 3.536 2.553", "H -1.800 3.449 2.101", "H 2.653 1.621 1.613", "H -0.867 4.715 1.557", "H 2.738 1.438 -0.614", "H 1.416 2.183 -0.190", "H 1.523 3.836 4.166", "H 1.678 2.489 3.399", "H 2.507 0.505 2.693", "H -0.595 3.140 0.914"], "intermediate 1": ["O -0.560 -1.995 0.787", "Si -0.587 -0.484 -0.008", "Si -0.789 0.454 2.327", "Si -0.954 2.774 2.705", "Si -2.811 3.594 1.537", "Si -2.683 2.779 -0.658", "Si -0.743 3.603 -1.687", "Si 1.149 3.042 -0.421", "Si 0.905 3.846 1.767", "Si 1.435 0.708 -0.369", "Si -2.667 0.425 -0.659", "O -0.247 -1.233 -1.672", "O -1.248 -2.192 -2.156", "N 2.054 -2.484 -2.505", "O -0.217 -4.312 -0.772", "O 2.448 -4.109 -0.217", "O 1.882 -2.579 1.945", "H -0.514 -2.802 0.227", "H -1.995 -0.108 3.028", "H 0.351 0.021 3.207", "H -1.069 3.157 4.147", "H -2.853 5.085 1.542", "H -4.082 3.117 2.157", "H -3.868 3.252 -1.435", "H -0.832 5.085 -1.835", "H -0.618 3.034 -3.060", "H 2.355 3.658 -1.054", "H 2.145 3.538 2.536", "H 0.744 5.329 1.767", "H 2.348 0.404 0.776", "H 2.214 0.353 -1.596", "H -3.147 0.016 -2.013", "H -3.730 -0.008 0.299", "H 3.098 -4.804 -0.039", "H -0.916 -3.045 -1.786", "H 2.807 -1.834 -2.752", "H 1.194 -1.947 -2.209", "H 1.836 -3.068 -3.319", "H 0.744 -4.434 -0.576", "H -0.670 -5.112 -0.466", "H 2.353 -3.092 -1.712", "H 2.366 -3.572 0.615", "H 2.386 -1.751 1.983", "H 0.987 -2.312 1.622"], "held point 1": ["O 2.597 0.983 1.014", "Si 1.280 0.383 0.111", "Si 1.891 -1.764 -0.576", "Si 0.839 -3.475 0.647", "Si 0.250 -2.664 2.765", "Si -1.429 -1.044 2.549", "Si -3.275 -1.976 1.435", "Si -2.594 -2.592 -0.720", "Si -1.067 -4.341 -0.416", "Si -1.291 -0.760 -1.410", "Si -0.524 0.863 1.512", "O 1.195 1.502 -1.191", "O 2.372 1.392 -2.037", "N -0.160 4.631 0.470", "O -0.783 3.225 -1.897", "O 1.070 0.274 -4.095", "O 2.372 3.726 1.292", "H 3.490 0.750 0.715", "H 3.364 -1.931 -0.334", "H 1.704 -1.963 -2.037", "H 1.847 -4.566 0.828", "H -0.239 -3.785 3.619", "H 1.443 -2.080 3.444", "H -1.842 -0.615 3.922", "H -3.797 -3.106 2.259", "H -4.362 -0.953 1.383", "H -3.784 -3.114 -1.470", "H -0.652 -4.926 -1.726", "H -1.598 -5.472 0.402", "H -2.355 0.290 -1.672", "H -0.980 -1.133 -2.856", "H -1.569 1.650 0.806", "H -0.045 1.752 2.622", "H 1.590 -0.385 -4.581", "H 1.969 0.967 -2.848", "H -0.859 4.470 1.204", "H -0.098 5.639 0.289", "H 0.774 4.275 0.791", "H -0.081 2.550 -1.747", "H -1.614 2.728 -1.846", "H -0.454 4.135 -0.407", "H 0.358 -0.241 -3.668", "H 2.553 3.951 2.217", "H 2.496 2.749 1.236"], "intermediate 2": ["O -2.554 -1.343 -0.863", "Si -1.196 -0.428 -0.579", "Si 0.363 -1.186 -2.155", "Si 1.922 -2.708 -1.264", "Si 0.999 -3.676 0.661", "Si 0.817 -2.063 2.351", "Si 2.953 -1.190 2.794", "Si 3.723 -0.115 0.860", "Si 4.024 -1.803 -0.736", "Si 1.833 1.019 0.048", "Si -0.775 -0.445 1.725", "O -1.549 1.173 -1.118", "O -2.352 1.890 -0.144", "N 0.109 3.024 -2.397", "O -5.083 1.597 -0.521", "O -0.552 3.669 0.667", "O -4.813 -0.903 0.571", "H -3.363 -1.223 -0.298", "H 1.016 -0.075 -2.897", "H -0.401 -1.957 -3.192", "H 2.096 -3.787 -2.286", "H 1.866 -4.798 1.124", "H -0.340 -4.255 0.351", "H 0.302 -2.742 3.581", "H 3.832 -2.301 3.264", "H 2.848 -0.228 3.931", "H 5.051 0.522 1.152", "H 4.634 -1.253 -1.983", "H 4.910 -2.921 -0.292", "H 1.770 2.204 1.012", "H 2.446 1.771 -1.132", "H -0.451 0.883 2.305", "H -2.049 -0.869 2.397", "H 0.272 3.173 0.846", "H -1.704 2.579 0.195", "H -0.557 2.332 -1.981", "H 1.071 2.738 -2.161", "H -0.071 3.954 -2.004", "H -4.135 1.835 -0.423", "H -5.564 2.256 0.003", "H 0.000 3.055 -3.417", "H -0.778 4.086 1.513", "H -5.034 -0.009 0.210", "H -5.536 -1.480 0.282"], "held point 2": ["O 2.224 0.723 0.819", "Si 0.918 0.049 -0.048", "Si 1.551 -2.144 -0.540", "Si 0.482 -3.748 0.807", "Si -0.112 -2.755 2.845", "Si -1.789 -1.156 2.491", "Si -3.634 -2.175 1.459", "Si -2.937 -2.954 -0.636", "Si -1.425 -4.686 -0.189", "Si -1.627 -1.199 -1.498", "Si -0.891 0.660 1.293", "O 0.886 1.041 -1.469", "O 2.179 0.994 -2.127", "N 1.135 4.588 -0.576", "O -0.914 3.108 -1.930", "O 2.017 3.290 1.776", "O 3.139 3.625 -2.344", "H 3.123 0.514 0.522", "H 3.020 -2.288 -0.264", "H 1.387 -2.452 -1.985", "H 1.485 -4.823 1.085", "H -0.607 -3.797 3.790", "H 1.081 -2.118 3.475", "H -2.195 -0.609 3.823", "H -4.158 -3.237 2.368", "H -4.721 -1.160 1.323", "H -4.124 -3.531 -1.351", "H -1.009 -5.374 -1.447", "H -1.963 -5.746 0.715", "H -2.694 -0.181 -1.852", "H -1.299 -1.713 -2.887", "H -1.934 1.373 0.510", "H -0.429 1.644 2.328", "H 2.122 2.359 1.461", "H 1.960 0.549 -2.967", "H 1.381 4.150 0.343", "H 1.020 5.599 -0.464", "H 1.904 4.383 -1.252", "H -0.319 2.329 -1.875", "H -1.703 2.847 -1.431", "H 0.262 4.167 -0.954", "H 1.337 3.236 2.464", "H 2.819 2.696 -2.350", "H 3.055 3.924 -3.263"], "the products' complex": ["O -0.373 -2.250 0.802", "Si -0.480 -0.668 0.549", "Si -0.712 0.489 2.606", "Si -1.036 2.806 2.392", "Si -2.800 3.237 0.906", "Si -2.331 2.274 -1.181", "Si -0.344 3.190 -2.042", "Si 1.470 3.092 -0.551", "Si 0.865 3.904 1.565", "Si 2.196 0.869 -0.366", "Si -2.215 -0.060 -0.934", "O 0.898 -0.120 -0.203", "O 0.092 -2.738 -3.213", "N 2.144 -3.164 0.382", "O 2.664 -2.577 -2.328", "O -0.277 -3.327 3.244", "O -1.154 -3.892 -1.093", "H 2.973 -1.664 -2.431", "H -1.900 -0.050 3.331", "H 0.476 0.247 3.479", "H -1.366 3.390 3.727", "H -2.988 4.709 0.764", "H -4.071 2.671 1.440", "H -3.427 2.625 -2.134", "H -0.601 4.618 -2.384", "H 0.025 2.492 -3.307", "H 2.591 3.916 -1.091", "H 2.013 3.729 2.500", "H 0.578 5.364 1.477", "H 3.110 0.698 0.797", "H 2.935 0.456 -1.590", "H -2.002 -0.672 -2.278", "H -3.543 -0.530 -0.441", "H -0.318 -2.903 2.341", "H -0.322 -1.871 -3.343", "H 2.211 -4.173 0.542", "H 2.796 -2.687 1.012", "H 2.397 -2.947 -0.612", "H 1.740 -2.579 -2.690", "H -0.412 -3.148 -2.460", "H 1.152 -2.826 0.573", "H 0.374 -2.802 3.732", "H -0.908 -3.269 -0.342", "H -2.121 -3.862 -1.147"], "saddle 2": ["O 0.811 2.027 -0.003", "Si 0.455 0.370 -0.017", "Si 0.168 0.484 2.429", "Si -0.163 -1.518 3.624", "Si 1.626 -2.974 3.201", "Si 1.903 -3.157 0.879", "Si -0.054 -3.993 -0.107", "Si -1.926 -2.730 0.529", "Si -2.074 -2.638 2.864", "Si -1.810 -0.516 -0.266", "Si 2.363 -1.024 0.011", "O 1.221 0.596 -2.901", "O 0.105 0.194 -1.772", "N -1.586 1.940 -3.195", "O 1.831 3.127 -2.335", "O -0.625 4.440 -2.373", "O -1.256 3.799 0.257", "H 1.193 2.433 -0.816", "H 1.396 1.088 3.042", "H -0.946 1.402 2.830", "H -0.267 -1.286 5.097", "H 1.373 -4.313 3.805", "H 2.888 -2.449 3.797", "H 3.033 -4.085 0.576", "H 0.086 -3.975 -1.591", "H -0.259 -5.413 0.299", "H -3.147 -3.376 -0.039", "H -3.315 -1.905 3.246", "H -2.161 -4.003 3.457", "H -2.533 -0.496 -1.570", "H -2.645 0.318 0.653", "H 3.440 -0.413 0.845", "H 2.952 -1.214 -1.353", "H 1.869 -0.116 -2.752", "H -0.879 4.353 -1.424", "H -1.015 1.255 -2.649", "H -1.284 2.916 -2.941", "H -1.446 1.783 -4.198", "H 1.745 2.197 -2.674", "H 2.777 3.337 -2.339", "H -2.579 1.817 -2.975", "H 0.310 4.141 -2.396", "H -0.513 3.148 0.281", "H -1.061 4.432 0.964"]}, "notes_on_the_results": {"doubts": ["The highest point of the climb is held point 2, and no saddle, so the barrier is only a rough one."]}, "run_times": ["search by a learned potential (OrbMol-v2) plus a model of solvation (44 atoms): 803 s on 32 vCPUs (AMD EPYC).", "convergence of saddles, with the descents to their ends, by B3LYP-D4 in C-PCM water, in PySCF, 6 runs (44 atoms): 1,731 to 4,133 s each on 32 vCPUs (AMD EPYC, Intel Xeon).", "relaxation of the lowest candidates by B3LYP-D4 in C-PCM water, in PySCF, 4 runs (44 atoms): 1,464 to 1,853 s each on 32 vCPUs (AMD EPYC, Intel Xeon).", "vibrations by B3LYP-D4 in C-PCM water, in PySCF, 26 runs (27 to 44 atoms): 783 to 3,553 s each on 32 vCPUs (AMD EPYC, Intel Xeon).", "def2-TZVPD single points in PySCF, in four functionals in SMD water, and in ωB97M-V also in C-PCM and a vacuum, 10 runs (44 atoms): 1,101 to 2,658 s each on 16 vCPUs (AMD EPYC, Intel Xeon).", "search by a learned potential (OrbMol-v2) plus a model of solvation, 3 runs (17 to 28 atoms): 60 to 508 s each on 16 vCPUs (AMD EPYC).", "relaxation of the lowest candidates by B3LYP-D4 in C-PCM water, in PySCF, 2 runs (27 to 28 atoms): 78 to 476 s each on 16 vCPUs (AMD EPYC).", "relaxation of the lowest candidates by B3LYP-D4 in C-PCM water, in PySCF, 3 runs (3 to 17 atoms): 17 to 174 s each on 4 vCPUs (AMD EPYC).", "vibrations by B3LYP-D4 in C-PCM water, in PySCF (17 atoms): 131 s on 16 vCPUs (Intel Xeon).", "search by a learned potential (OrbMol-v2) plus a model of solvation, 2 runs (3 to 4 atoms): 10 to 60 s each on 4 vCPUs (AMD EPYC).", "vibrations by B3LYP-D4 in C-PCM water, in PySCF, 2 runs (3 to 4 atoms): 7 to 13 s each on 4 vCPUs (AMD EPYC).", "def2-TZVPD single points in PySCF, in four functionals in SMD water, and in ωB97M-V also in C-PCM and a vacuum, 2 runs (27 to 28 atoms): 598 to 723 s each on 8 vCPUs (AMD EPYC, Intel Xeon).", "def2-TZVPD single points in PySCF, in four functionals in SMD water, and in ωB97M-V also in C-PCM and a vacuum, 3 runs (3 to 17 atoms): 18 to 166 s each on 4 vCPUs (AMD EPYC)."]}